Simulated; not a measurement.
{"formula": "Sc2Ni2Sn", "space_group": "Immm", "property": "relaxed structure and formation energy", "method": {"name": "r²SCAN", "program": "dft", "known_error": "On alloys and other crystals with few anions or none in our tests, it missed measured formation enthalpies by 0.05 eV per atom and volumes by 1.5% on average. Its competing phases and elements may have used any of our builds. Put on one zero, their energies agreed within 0.13 meV per atom in nine of ten, but about one magnetic run in fifty ended in another state."}, "notes": ["A learned potential took the relaxation's first steps, and DFT finished it. No distortion of lower symmetry was looked for, except any that an order of spins or orbitals brings, so the crystal may be unstable against one.", "The values with spin–orbit coupling rest on a further run, with no atom moved. All the others leave it out.", "The hull is built from a list of measured and predicted phases of these elements, in the same method. Most of those were relaxed by a learned potential and then loosely by DFT, which in a few left the potential's cell as it was.", "In our tests the cohesive energies of 22 transition metals missed by 0.4 eV per atom on average, and a compound carries its elements' errors in proportion.", "The states at the Fermi level are averaged over about 0.1 eV.", "The formation energy is relative to hcp Sc (ferromagnetic in r²SCAN, unlike the real metal; the moments lower that metal by about 40 meV per Sc atom), ferromagnetic fcc Ni and grey Sn.", "r²SCAN puts grey tin, the reference for Sn, about 0.1 eV per atom too far below white tin, the metal (against the real difference in Mehl et al., arXiv:2010.07168). So a metal's formation energy can be about 0.1 eV too high for each Sn atom, as our fit to measured intermetallics also finds, with a wide scatter. That changes its energy above the hull only where elemental Sn is a competing phase."], "values": {"formation_energy_eV_per_atom": -0.574, "energy_above_hull_meV_per_atom": 34, "cohesive_energy_eV_per_atom": 4.7, "band_gap_eV": 0.0, "states_at_fermi_level_per_eV_per_atom": 0.62, "unenhanced_sommerfeld_coefficient_mJ_per_K2_per_mol_of_atoms": 1.45, "density_g_per_cm3": 6.33, "volume_Å3_per_atom": 17.11, "magnetic_order": "none", "formation_energy_with_spin_orbit_eV_per_atom": -0.574, "band_gap_with_spin_orbit_eV": 0.0, "states_at_fermi_level_with_spin_orbit_per_eV_per_atom": 0.61, "dimensions_of_bonding": 3, "is_polar": false, "nearest_neighbours_Å": {"Ni–Ni": 2.33, "Ni–Sn": 2.6, "Sc–Ni": 2.7}, "neighbours": {"Sc": "6 Ni (2 at 2.70 and 4 at 2.86 Å), 4 Sn (2 at 3.08 and 2 at 3.09 Å) and 5 Sc (1 at 3.09 and 4 at 3.48 Å)", "Ni": "1 Ni at 2.33 Å, 2 Sn at 2.60 Å and 6 Sc (2 at 2.70 and 4 at 2.86 Å)", "Sn": "4 Ni at 2.60 Å and 8 Sc (4 at 3.08 and 4 at 3.09 Å)"}, "lowest_mixture_of_other_formulas": [{"formula": "ScNi2", "space_group": "Fd-3m", "share_of_atoms": 0.4, "formation_energy_eV_per_atom": -0.488, "structure_is_from": "the Materials Project"}, {"formula": "Sc3Ni4Sn3", "space_group": "P3m1", "share_of_atoms": 0.333, "formation_energy_eV_per_atom": -0.634, "structure_is_from": "our own calculations"}, {"formula": "Sc5Sn3", "space_group": "P6_3/mcm", "share_of_atoms": 0.267, "formation_energy_eV_per_atom": -0.753, "structure_is_from": "the Materials Project"}], "energy_above_that_mixture_meV_per_atom": 34}, "measured": ["Measured on Sc2Ni2Sn (P4/mbm): volume 17.00 Å³/atom (diffraction)."], "structure": {"cell": {"a": 4.229, "b": 5.337, "c": 7.579}, "sites": [["Sc", "4i", 0, 0, 0.2965], ["Ni", "4g", 0, 0.2821, 0], ["Sn", "2b", 0, 0.5, 0.5]], "relaxed_in": "r²SCAN", "before_relaxation": {"source": "a calculated one from the Alexandria database", "space_group": "Immm", "cell": {"a": 4.253, "b": 5.408, "c": 7.595}, "sites": [["Sc", "4i", 0, 0, 0.2966], ["Ni", "4g", 0, 0.2834, 0], ["Sn", "2b", 0, 0.5, 0.5]]}}, "notes_on_the_results": {"notes": ["Another structure of this formula, a measured one (COD 1539766) in space group P4/mbm, lies 21 meV per atom below the crystal. That structure has a formation energy of −0.595 eV per atom and 16.8 Å³ per atom, and is listed with 10 atoms in its primitive cell. On its own mesh of k-points, that structure's gap is zero in r²SCAN.", "The relaxed crystal is itself among the listed phases, one built by analogy with a form of Y₂Ni₂Sn.", "No lower state came from starting with parallel or opposed spins."]}, "run_times": {"relaxation_and_ground_state": ["The learned potential PET-OMat, first guess at the structure, which DFT may not use (5 atoms): 8 s on 4 vCPUs (Intel Xeon).", "r²SCAN single point, 9 runs: from 8 s (5 atoms, 432 k-points, light settings) to 28 s (10 atoms, 216 k-points, spin-polarised, light settings) on 4 vCPUs (Intel Xeon), summing to 2.9 min.", "r²SCAN single point, 2 runs (10 atoms, 216 k-points, spin-polarised, light settings): 15 s each on 16 vCPUs (Intel Xeon).", "r²SCAN relaxation (5 atoms, 576 k-points, 5 steps): 23 s on 4 vCPUs (Intel Xeon).", "r²SCAN relaxation (5 atoms, 1,152 k-points, 4 steps): 12 s on 16 vCPUs (Intel Xeon).", "r²SCAN single point with band energies (5 atoms, 576 k-points, bands at 398 k-points): 27 s on 4 vCPUs (Intel Xeon).", "r²SCAN single point with density of states (5 atoms, 7×7×7 k-mesh, 14×14×14 k-mesh for the density of states): 17 s on 4 vCPUs (Intel Xeon).", "r²SCAN+SOC single point with density of states (5 atoms, 7×7×7 k-mesh, 14×14×14 k-mesh for the density of states): 40 s on 16 vCPUs (Intel Xeon).", "Together these used 38 vCPU-minutes."]}}